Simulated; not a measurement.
{"formula": "FrK2Ag3Bi2", "space_group": "R-3m", "property": "relaxed structure and formation energy", "method": {"name": "r²SCAN+rVV10", "program": "dft", "known_error": "On compounds with a large volume per atom in our tests, it missed measured formation enthalpies by 0.06 eV per atom and volumes by 1.7% on average."}, "notes": ["A learned potential took the relaxation's first steps, and DFT finished it. No distortion of lower symmetry was looked for, except any that an order of spins or orbitals brings, so the crystal may be unstable against one.", "The values with spin–orbit coupling rest on a further run, with no atom moved. All the others leave it out.", "The hull is built from a list of measured and predicted phases of these elements, in the same method. Most of those were relaxed by a learned potential and then loosely by DFT, which in a few left the potential's cell as it was.", "Our list of phases has no other structure of this formula, so none was compared.", "Nearly all the compounds of Fr from which the hull is built are copies of like elements' compounds, so a missing competing phase is likelier than usual.", "Francium has no stable isotope, so this crystal is radioactive.", "The gap in r²SCAN+rVV10 is typically 20 to 30% too narrow, by our tests.", "With spin–orbit coupling a gap in r²SCAN+rVV10 is usually too narrow, so it needn't be nearer the real one than the gap without."], "values": {"formation_energy_eV_per_atom": -0.32, "energy_above_hull_meV_per_atom": 0, "band_gap_eV": 1.14, "gap_is_direct": false, "least_direct_gap_eV": 1.18, "density_g_per_cm3": 6.49, "volume_Å3_per_atom": 33.33, "magnetic_order": "none", "formation_energy_with_spin_orbit_eV_per_atom": -0.31, "band_gap_with_spin_orbit_eV": 0.84, "least_direct_gap_with_spin_orbit_eV": 0.84, "dimensions_of_bonding": 3, "is_polar": false, "nearest_neighbours_Å": {"Ag–Bi": 2.79, "K–Bi": 3.63, "Fr–Bi": 4.04}, "neighbours": {"Fr": "6 Bi at 4.04 Å, 6 K at 4.12 Å and 6 Ag at 4.30 Å", "K": "4 Bi (3 at 3.63 and 1 at 3.73 Å), 6 Ag at 3.70 Å, 1 K at 3.89 Å and 3 Fr at 4.12 Å", "Ag": "2 Bi at 2.79 Å (180° apart), 4 Ag at 3.14 Å, 4 K at 3.70 Å and 2 Fr at 4.30 Å", "Bi": "3 Ag at 2.79 Å, 4 K (3 at 3.63 and 1 at 3.73 Å) and 3 Fr at 4.04 Å"}, "lowest_mixture_of_other_formulas": [{"formula": "K2AgBi", "space_group": "Cmcm", "share_of_atoms": 0.5, "formation_energy_eV_per_atom": -0.397, "structure_is_from": "the Materials Project"}, {"formula": "FrBi", "space_group": "P2_1/c", "share_of_atoms": 0.25, "formation_energy_eV_per_atom": -0.482, "structure_is_by_analogy": true}, {"formula": "Ag", "share_of_atoms": 0.25}], "energy_above_that_mixture_meV_per_atom": 0}, "structure": {"cell": {"a": 6.287, "c": 23.369}, "sites": [["Fr", "3a", 0, 0, 0], ["K", "6c", 0, 0, 0.4167], ["Ag", "9d", 0.5, 0, 0.5], ["Bi", "6c", 0, 0, 0.2572]], "relaxed_in": "r²SCAN+rVV10", "before_relaxation": {"source": "a guess, made by putting other elements into another crystal's structure, with its cell estimated from like compounds, by learned potentials and a fit to DFT's volumes", "space_group": "R-3m", "cell": {"a": 6.44, "c": 23.671}, "sites": [["Fr", "3a", 0, 0, 0], ["K", "6c", 0, 0, 0.4158], ["Ag", "9d", 0.5, 0, 0.5], ["Bi", "6c", 0, 0, 0.2558]]}}, "notes_on_the_results": {"notes": ["The formation energy is relative to bcc Fr (a calculated form, as the solid has never been made), bcc K, fcc Ag and rhombohedral Bi.", "The relaxed crystal is itself among the listed phases, one built by analogy with a form of CsK₂Ag₃Bi₂.", "No moments survive from a start with parallel spins.", "The band gap is indirect, from a point near k = (0.14, 0.43, 1) to the zone-boundary point k = (0, 0, 1.5). The least direct gap lies at the zone-boundary point k = (0, 0, 1.5). Here k is in the reciprocal axes of the conventional cell."]}, "run_times": {"relaxation_and_ground_state": ["The learned potential PET-MAD, first guess at the structure, which DFT may not use (8 atoms): 10 s on 4 vCPUs (AMD EPYC).", "r²SCAN+rVV10 single point, 3 runs (8 atoms): from 18 s (25 k-points) to 39 s (196 k-points) on 4 vCPUs, summing to 91 s.", "r²SCAN+rVV10 relaxation (8 atoms, 36 k-points, 8 steps): 1.8 min on 4 vCPUs (AMD EPYC).", "r²SCAN+rVV10 single point with band energies, 3 runs (8 atoms, 49 k-points): from 21 s (bands at 16 k-points) to 30 s (bands at 40 k-points) on 4 vCPUs (AMD EPYC), summing to 75 s.", "r²SCAN+rVV10+SOC single point with band energies, 2 runs (8 atoms, 25 k-points): 31 s (bands at 8 k-points) and 82 s (with a search for the band edges over many further k-points) on 16 vCPUs (AMD EPYC).", "Together these used 49 vCPU-minutes."]}}